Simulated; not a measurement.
{"formula": "Zr4GaSi", "space_group": "P4/mcc", "property": "Bader charges", "method": {"name": "r²SCAN, with Bader's analysis of the density", "program": "our DFT code", "known_error": "In our tests on over 100 crystals, our DFT code's and VASP's mean charges of an element differed by 0.01 e in the median, and by about 0.3 e at most, in perchlorates, where our DFT code's match a calculation with all the electrons."}, "notes": ["A Bader charge is not an oxidation state: in a salt it's usually smaller, and in an alloy it also counts how the atoms share the space.", "Our own script averages the atoms' charges, and gives any maximum of the density on a bond between two like atoms of a non-metal or metalloid to those atoms.", "Electrons between the atoms, as in an electride, count as an atom's unless the density has a maximum there."], "values": {"mean_charges_e": {"Zr": 0.8, "Ga": -1.5, "Si": -1.7}, "mean_basin_volumes_Å3": {"Zr": 18.8, "Ga": 22.0, "Si": 22.1}}, "structure": {"cell": {"a": 6.668, "c": 5.364}, "sites": [["Zr", "8m", 0.1588, 0.3478, 0], ["Ga", "2a", 0, 0, 0.25], ["Si", "2c", 0.5, 0.5, 0.25]], "relaxed_in": "r²SCAN", "starting_structure": "a calculated one from the Alexandria database"}, "ground_state": {"method": "r²SCAN", "program": "our DFT code", "energy_above_hull_meV_per_atom": 1, "magnetic_order": "none"}, "run_times": {"this_property": ["Our DFT code, r²SCAN single point with Bader charges (12 atoms, 360 k-points): 36 s on 4 vCPUs (AMD EPYC)."]}}